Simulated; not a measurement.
{"formula": "Na2ThTe3", "space_group": "C2/m", "property": "relaxed structure and formation energy", "method": {"name": "r²SCAN+rVV10", "program": "our DFT code"}, "notes": ["A learned potential took the relaxation's first steps, and DFT finished it. No distortion of lower symmetry was looked for, except any that an order of spins or orbitals brings, so the crystal may be unstable against one.", "The values with spin–orbit coupling rest on a further run, with no atom moved. All the others leave it out. In our tests on ThN and ThTe, the coupling raised the formation energy by 0.01 eV per atom in our DFT code, but by 0.06 and 0.03 in VASP.", "The hull is built from a list of measured and predicted phases of these elements, in the same method. Most of those were relaxed by a learned potential and then loosely by DFT, which in a few left the potential's cell as it was.", "In our tests the cohesive energies of Th to Cm missed by up to 1 eV per atom.", "A label such as Na1 counts that element's sites, in the structure's order.", "The formation energy is relative to bcc Na, fcc Th and trigonal Te.", "Our list of phases has no other structure of this formula, so none was compared.", "Thorium has no stable isotope, so this crystal is radioactive.", "The gap in r²SCAN+rVV10 is typically 20 to 30% too narrow, by our tests.", "With spin–orbit coupling a gap in r²SCAN+rVV10 is usually too narrow, so it needn't be nearer the real one than the gap without."], "structure": {"cell": {"a": 7.868, "b": 13.621, "c": 7.825, "beta": 109.61}, "sites": [["Na", "2a", 0, 0, 0], ["Na", "2d", 0, 0.5, 0.5], ["Na", "4g", 0, 0.3373, 0], ["Th", "4h", 0, 0.1674, 0.5], ["Te", "4i", 0.2355, 0, 0.742], ["Te", "8j", 0.2464, 0.1726, 0.2584]], "relaxed_in": "r²SCAN+rVV10", "before_relaxation": {"source": "a calculated one, made by putting other elements into a structure from the Materials Project or the Crystallography Open Database and relaxing it with the learned potential PET-OMat", "space_group": "C2/m", "cell": {"a": 7.954, "b": 13.772, "c": 7.933, "beta": 109.59}, "sites": [["Na", "2a", 0, 0, 0], ["Na", "2d", 0, 0.5, 0.5], ["Na", "4g", 0, 0.3369, 0], ["Th", "4h", 0, 0.1671, 0.5], ["Te", "4i", 0.2309, 0, 0.7396], ["Te", "8j", 0.2462, 0.1739, 0.2625]]}}, "values": {"formation_energy_eV_per_atom": -1.354, "energy_above_hull_meV_per_atom": 0, "cohesive_energy_eV_per_atom": 4.04, "band_gap_eV": 2.02, "gap_is_direct": true, "least_direct_gap_eV": 2.02, "density_g_per_cm3": 5.56, "volume_Å3_per_atom": 32.91, "magnetic_order": "none", "formation_energy_with_spin_orbit_eV_per_atom": -1.35, "band_gap_with_spin_orbit_eV": 1.83, "least_direct_gap_with_spin_orbit_eV": 1.92, "dimensions_of_bonding": 3, "is_polar": false, "nearest_neighbours_Å": {"Th–Te": 3.13, "Na–Te": 3.17}, "neighbours": {"Na1": "6 Te (2 at 3.17 and 4 at 3.28 Å) [NaTe₆ octahedron]", "Na2": "6 Te at 3.25 Å [NaTe₆ octahedron]", "Na3": "6 Te (2 at 3.20, 2 at 3.24 and 2 at 3.29 Å) [NaTe₆ octahedron, angles 87 to 94°]", "Th": "6 Te (4 at 3.13 and 2 at 3.14 Å) [ThTe₆ octahedron]", "Te1": "2 Th at 3.14 Å and 4 Na (1 at 3.17, 2 at 3.24 and 1 at 3.25 Å)", "Te2": "2 Th at 3.13 Å and 4 Na at 3.20 to 3.29 Å"}, "lowest_mixture_of_other_formulas": [{"formula": "Na2Te", "space_group": "Fm-3m", "share_of_atoms": 0.5, "formation_energy_eV_per_atom": -1.104, "structure_is_from": "the Materials Project"}, {"formula": "ThTe2", "space_group": "Pnma", "share_of_atoms": 0.5, "formation_energy_eV_per_atom": -1.425, "structure_is_by_analogy": true}], "energy_above_that_mixture_meV_per_atom": -90}, "notes_on_the_results": {"notes": ["Through their 6 Te, Na1 and Na3 each share edges with 8 Na and 4 Th, and corners with 2 Na (Na–Te–Na 176 to 177°) and 4 Th. Through its 6 Te, Na2 shares edges with 6 Na and 6 Th, and corners with 6 Na (Na–Te–Na 176 to 177°). Through its 6 Te, Th shares edges with 9 Na and 3 Th, and corners with 6 Na.", "The relaxed crystal is itself among the listed phases, one from Alexandria.", "No moments survive from a start with parallel spins.", "The band gap is direct, at the zone-boundary point k = (0, 1, 0). Here k is in the reciprocal axes of the conventional cell."], "on_the_method": {"known_error": "On compounds with a large volume per atom in our tests, it missed measured formation enthalpies by 0.06 eV per atom and volumes by 1.7% on average. Its competing phases and elements may have used any of our builds. Put on one zero, their energies agreed within 0.13 meV per atom in nine of ten, but about one magnetic run in fifty ended in another state."}}, "run_times": {"relaxation_and_ground_state": ["The learned potential PET-MAD, first guess at the structure, which DFT may not use (12 atoms): 12 s on 4 vCPUs (AMD EPYC).", "Our DFT code, r²SCAN+rVV10 single point, 2 runs (12 atoms, 3×3×3 k-mesh): 9 s and 19 s (spin-polarised) on 4 vCPUs (AMD EPYC).", "Our DFT code, r²SCAN+rVV10 single point (12 atoms, 96 k-points): 7 s on 16 vCPUs (AMD EPYC).", "Our DFT code, r²SCAN+rVV10 relaxation (12 atoms, 3×3×3 k-mesh, 4 steps): 12 s on 16 vCPUs (AMD EPYC).", "Our DFT code, r²SCAN+rVV10 single point with band energies, 3 runs (12 atoms, 3×3×3 k-mesh): from 8 s (bands at 26 k-points) to 13 s (bands at 80 k-points) on 16 vCPUs (AMD EPYC), summing to 30 s.", "Our DFT code, r²SCAN+rVV10+SOC single point with band energies, 2 runs (12 atoms, 3×3×3 k-mesh): 11 s (bands at 10 k-points) and 15 s (with a search for the band edges over many further k-points) on 16 vCPUs (AMD EPYC).", "Together these used 23 vCPU-minutes."]}}